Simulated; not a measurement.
{"formula": "Bi2Cu2O2SeS", "space_group": "P4mm", "property": "piezoelectric response", "method": {"name": "r²SCAN, from the Berry phases and stresses of strained cells, the Born charges and the vibrations at Γ, at 0 K", "program": "dft", "known_error": "In our tests of r²SCAN on three crystals like wurtzite, d₃₃ was 2 to 20% from the measured one, and a soft crystal's coefficients, or those whose electrons' and atoms' parts largely cancel, can be much further off."}, "notes": ["The coefficients are the independent ones of one domain, in Voigt's notation, with x along a and y in the plane of a and b. e is for a held strain, and d for a free crystal. Both change sign in the inverted crystal.", "The remaining notes are on the crystal's structure and ground state.", "The ground state's two gaps alone don't show whether spin–orbit coupling has inverted the bands.", "r²SCAN puts Cu's and Ag's filled d levels too high, so such a compound's gap is typically 0.6 to 1.1 eV too narrow, and can close.", "With spin–orbit coupling a gap in r²SCAN is usually too narrow, unless the bands are inverted, so it needn't be nearer the real one than the gap without."], "caution": "Some of these results are doubtful; see the notes after them.", "structure": {"cell": {"a": 3.891, "c": 8.831}, "sites": [["Bi", "1a", 0, 0, 0], ["Bi", "1b", 0.5, 0.5, 0.2859], ["Cu", "2c", 0.5, 0, 0.6604], ["O", "2c", 0.5, 0, 0.1394], ["Se", "1a", 0, 0, 0.4735], ["S", "1b", 0.5, 0.5, 0.8097]], "relaxed_in": "r²SCAN", "starting_structure": "a calculated one from the Open Quantum Materials Database"}, "values": {"largest_longitudinal_e_C_per_m2": 0.96, "largest_longitudinal_d_pC_per_N": 9.5, "largest_shear_d_pC_per_N": 18.4, "size_of_hydrostatic_d_pC_per_N": 9.1, "largest_longitudinal_g_mV_m_per_N": 22.8, "largest_thickness_coupling_k2_percent": 2.3, "largest_shear_thickness_coupling_k2_percent": 0.8, "largest_clamped_film_e31f_C_per_m2": 0.32, "largest_harvesting_figure_GPa": 0.11, "e_C_per_m2": {"e15": 0.52, "e31": 0.64, "e33": 0.93}, "d_pC_per_N": {"d15": 18.4, "d31": 0.7, "d33": 7.7}, "elastic_constants_GPa": {"C11": 160, "C12": 65.8, "C13": 62.7, "C33": 109, "C44": 28.1, "C66": 46.4}}, "ground_state": {"method": "r²SCAN", "program": "dft", "energy_above_hull_meV_per_atom": 0, "magnetic_order": "none"}, "notes_on_the_results": {"notes": ["The longitudinal e is largest in size along any direction 30° from c, at +0.96 C/m². Of that, +0.16 comes from the electrons with the atoms held, and +0.80 from the atoms' shifts.", "A plate's most nearly longitudinal thickness vibration has a coupling k² of up to 2.3%, with the plate's normal along c. Along it, the static permittivity with the cell held is 37.5, and the stiffness against stretching is 109 GPa. A shear thickness vibration's k² is up to 0.8%, with the normal along any direction normal to c. Its motion is along (x, y, z) = (0.00, 0.00, 1.00) if the normal lies along x, with an e of 0.52 C/m² in size and a stiffness at zero field of 28.1 GPa. The static permittivity along that normal is 137.", "In a film that its substrate holds in the plane, the transverse coefficient e₃₁,f, which is the charge on its faces for a stretch in the plane, is up to 0.32 C/m² in size, with the film's normal along any direction 55° from c. With that normal, e₃₁,f is −0.32 C/m² for a stretch along (x, y, z) = (−0.57, 0.00, 0.82) if the normal lies between x and z, against −0.07 for one across that. Of the −0.32, +0.03 comes from the electrons with the atoms held, and −0.35 from the atoms' shifts, to which the vibration at 86 cm⁻¹ (59% Se and 36% Cu, by kinetic energy) gives −0.91. The harvesting figure e₃₁,f²/ε is up to 0.11 GPa, with the normal along any direction 50° from c, where e₃₁,f is 0.31 C/m² in size and the film's relative permittivity is 96.8.", "In size, the largest longitudinal d is 9.5 pC/N, along any direction 41° from c. The largest voltage coefficient g of a plate with electrodes on its faces, which is d over the free crystal's permittivity, both along its normal, is 22.8 mV m/N, along c. The largest shear coefficient of any cut is 18.4 pC/N in size, with the field along any direction normal to c, and the shear in a plane that contains the field. The hydrostatic coefficient, which is the polarisation that an equal pressure on all sides gives, is 9.1 pC/N in size. For a field along the polar axis, in whichever sense gives the larger result, the least of the three principal strain coefficients is 0.7 pC/N. That is no further from zero than its error of 0.8 pC/N, so its sign isn't settled.", "Spin–orbit coupling more than halves the gap in r²SCAN, so these values, which leave it out, may be far off."]}, "run_times": {"this_property": ["r²SCAN DFPT Γ-point phonons, permittivity and Born charges with their ground state (8 atoms, 294 k-points, further k-points of its own for the field's response): 65 s on 16 vCPUs (AMD EPYC).", "r²SCAN DFPT Γ-point phonons with their ground state (8 atoms, 1,152 k-points): 90 s on 16 vCPUs (AMD EPYC).", "r²SCAN single point with Berry-phase polarisation, 3 runs (8 atoms, 720 k-points): 26 to 37 s each on 4 vCPUs (AMD EPYC), summing to 97 s.", "r²SCAN single point with Berry-phase polarisation, 2 runs (8 atoms, 720 k-points): 11 to 18 s each on 16 vCPUs (AMD EPYC).", "Together these used 56 vCPU-minutes."]}}